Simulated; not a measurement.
{"conductor": "Mo3Si (A15)", "space_group": "Pm-3n (223)", "shape": "a free-standing wire along [110]", "atoms_in_the_bare_cut's_repeat": "Mo11Si4", "nominal_diameter_nm_at_r²SCAN's_lattice": 0.64, "series": ["The wires of Mo3Si (A15) along [110]"], "about": "The ballistic conductance counts the channels that are open along the current, with the atoms at rest. It's the most that this perfect periodic structure could pass, with ideal contacts, and isn't a resistivity: a real line conducts far less once it's longer than a mean free path, and roughness can scatter its surface's states most.", "method": "Plane-wave PAW DFT in VASP, in r²SCAN, PBEsol, RPBE and PBEsol+SOC, at 450 eV, with the datasets Si and Mo_pv, about 11 Å of vacuum and no dipole correction. The structure is r²SCAN's, and in PBEsol and RPBE it's scaled evenly to that method's own bulk volume, without being relaxed again. PBEsol+SOC adds spin–orbit coupling to PBEsol's converged potential, without further self-consistency. The self-consistent run, which gives the work function, has a Gaussian smearing of 0.06 eV, and k-points that span 60 Å or more. In its fixed potential we took the bands and their slopes at 30 k-points in r²SCAN, on a mesh that is 3 times as fine near the Fermi level. Our own script then continued each level linearly across its cell of that mesh, found the chemical potential at 300 K, and averaged the number of open channels over the electrons' energies. The bulk's values are calculated likewise, along the same direction. The nominal diameter and cross-section are those of a cylinder that holds the conductor's atoms at the bulk's mean volume for an atom. The excess energy is at 0 K, over as much of the bulk crystal as its atoms make, with the rest as diamond Si. That is a lower bound, as the conductor may form a richer compound before it can stand beside that element. 1 fΩ m² is 10⁻¹⁵ Ω m², and one quantum is 77.5 µS.", "structure_found_by": "Of the round cuts of about this diameter through the crystal, we took the one that breaks the fewest bonds for its girth and keeps near the formula, by a count of bonds and not by DFT. It keeps r²SCAN's bulk lattice along its axis, in the shortest repeat. PBEsol relaxed all its atoms, both as cut and from a shaken start with no symmetry. The shaken one ended 0.278 eV lower, and r²SCAN then relaxed that. Longer repeats and other packings weren't searched, so it needn't be the lowest form, and a real wire might reconstruct or break up. r²SCAN's relaxation has 0.1 eV of smearing, and k-points that span 80 Å or more. With those it also tried a start with parallel moments and one with mixed signs. The cell is 0.006 eV lower with moments, so it was relaxed again with them, and the other methods start from those. Each method's final run also started from larger moments, whose state is taken, with no further relaxation, if it's over 3 meV lower. r²SCAN was also searched again with its final run's settings, from parallel and mixed moments, and the lowest settled state is taken if it's over 3 meV lower, in that method alone and with no further relaxation. Another magnetic order may be lower still.", "tests": "Our sums gave free electrons' exact conductance within 1% in one, two and three dimensions, but they can miscount at a node or a small gap, usually upwards, unless the mesh there is very fine. Several metals' bulk conductances are within about 1% of those that a second code, our DFT code, gave by another method, and CoSi's and CuAl2's within 3%. A finer mesh moved most tested bulks' by at most about 1%. In six wires, of Cu, Ru, Mo, NiAl, CoSi and NbAs, a cutoff of 600 eV, 5 Å more vacuum or denser k-points in the self-consistent run moved r²SCAN's conductance by at most 1.3%, its excess energy by 0.2% and its work function by 0.09 eV (2%). Two other settings matter more. ", "lab_check": "The conductance hasn't been checked against measurements. The work functions missed our check, on 24 clean faces of ten elements, in films of 1.5 nm or more, against Derry, Kern and Worth's recommended values (as arXiv:1902.07811 quotes them). On average r²SCAN's were 0.28 eV (5.9%) off, PBEsol's 0.20 eV (4.2%) and RPBE's 0.41 eV (8.7%), mostly too low, where our mark was 5%. Their changes between faces were 38 to 43% off, against a mark of 35%, though about 89% had the right sign.", "doubts": ["Some of these results are doubtful; see the notes after them."], "results": {"r²SCAN": {"ballistic_conductance_along": {"[110]": {"in_quanta_of_2e2_over_h": 0.902, "per_area_of_the_cross_section_per_fOhm_m2": 0.22, "the_bulk's_per_fOhm_m2": 0.781, "over_the_bulk's": 0.282, "quanta_with_the_chemical_potential_shifted_by_eV": {"-0.2": 1.48, "-0.1": 1.26, "+0.1": 1.4, "+0.2": 1.44}, "percent_in_the_up_spin": 61, "conductivity_over_the_bulk's_if_all_states_had_one_lifetime": 0.0662}}, "density_of_states_at_the_chemical_potential_per_eV_and_atom_of_the_conductor": 0.472, "the_bulk's_density_of_states": 0.44, "work_function_eV": 3.71, "excess_energy_eV_per_atom": 1.716, "excess_energy_per_nominal_surface_J_m2": 2.99, "moments_in_the_atoms'_spheres_muB": {"least": -0.13, "most": 0.22, "sum": 0.17}}, "PBEsol": {"lengths_scaled_by": 0.9942, "ballistic_conductance_along": {"[110]": {"in_quanta_of_2e2_over_h": 2.04, "per_area_of_the_cross_section_per_fOhm_m2": 0.504, "the_bulk's_per_fOhm_m2": 0.771, "over_the_bulk's": 0.654, "quanta_with_the_chemical_potential_shifted_by_eV": {"-0.2": 1.15, "-0.1": 1.19, "+0.1": 1.7, "+0.2": 0.895}, "conductivity_over_the_bulk's_if_all_states_had_one_lifetime": 0.172}}, "density_of_states_at_the_chemical_potential_per_eV_and_atom_of_the_conductor": 1.01, "the_bulk's_density_of_states": 0.448, "work_function_eV": 3.78, "excess_energy_eV_per_atom": 1.789, "excess_energy_per_nominal_surface_J_m2": 3.15, "moments_in_the_atoms'_spheres_muB": "none"}, "RPBE": {"lengths_scaled_by": 1.0074, "ballistic_conductance_along": {"[110]": {"in_quanta_of_2e2_over_h": 1.62, "per_area_of_the_cross_section_per_fOhm_m2": 0.39, "the_bulk's_per_fOhm_m2": 0.764, "over_the_bulk's": 0.511, "quanta_with_the_chemical_potential_shifted_by_eV": {"-0.2": 1.22, "-0.1": 1.28, "+0.1": 1.75, "+0.2": 1.04}, "conductivity_over_the_bulk's_if_all_states_had_one_lifetime": 0.125}}, "density_of_states_at_the_chemical_potential_per_eV_and_atom_of_the_conductor": 0.926, "the_bulk's_density_of_states": 0.475, "work_function_eV": 3.59, "excess_energy_eV_per_atom": 1.501, "excess_energy_per_nominal_surface_J_m2": 2.58, "moments_in_the_atoms'_spheres_muB": "none"}, "PBEsol+SOC": {"lengths_scaled_by": 0.9942, "ballistic_conductance_along": {"[110]": {"in_quanta_of_2e2_over_h": 1.98, "per_area_of_the_cross_section_per_fOhm_m2": 0.49, "the_bulk's_per_fOhm_m2": 0.763, "over_the_bulk's": 0.642, "quanta_with_the_chemical_potential_shifted_by_eV": {"-0.2": 1.17, "-0.1": 1.21, "+0.1": 1.74, "+0.2": 0.974}, "conductivity_over_the_bulk's_if_all_states_had_one_lifetime": 0.17}}, "density_of_states_at_the_chemical_potential_per_eV_and_atom_of_the_conductor": 0.99, "the_bulk's_density_of_states": 0.446}}, "agreement_on_the_conductance_per_area": {"[110]": {"range_across_methods_as_percent_of_their_mean": 71, "it_is": "below the bulk's in every method"}}, "inside_the_wire": {"about": "In r²SCAN. The shares of the conductance along [110] weigh each state by its projections on the atoms' spheres, which favour d orbitals.", "a_bond_joins_atoms_of_the_ideal_cut_within_A": 3.28, "percent_of_the_bulk's_bonds_lost": 43, "mean_change_in_a_bond's_length_percent": -3.3, "widest_distance_across_between_nuclei_A": 5.2, "percent_of_atoms_that_lost_a_bond": 93, "percent_of_the_conductance_on_those": 97}, "structure_in_r²SCAN": {"repeat_A": [[6.9142, 0.0, 0.0]], "currents'_directions": {"[110]": [1.0, 0.0, 0.0]}, "atoms_A": [["Mo", 5.183, 4.306, 7.217], ["Mo", 2.654, 3.359, 6.07], ["Mo", 0.798, 3.367, 8.37], ["Mo", 2.692, 5.087, 8.338], ["Mo", 0.76, 5.08, 6.089], ["Si", 3.312, 2.558, 8.428], ["Si", 0.138, 2.551, 6.017], ["Si", 0.008, 5.808, 8.582], ["Si", 3.444, 5.797, 5.839], ["Mo", 5.137, 3.872, 9.606], ["Mo", 5.228, 3.859, 4.831], ["Mo", 4.516, 1.919, 5.988], ["Mo", 5.848, 1.927, 8.462], ["Mo", 5.972, 6.604, 6.215], ["Mo", 4.394, 6.611, 8.2]], "their_moments_muB": [-0.02, -0.01, -0.01, -0.01, -0.01, 0.0, 0.0, 0.0, 0.0, 0.04, 0.04, -0.11, -0.11, 0.22, 0.22]}, "notes_on_the_results": {"doubts": ["It has moments in r²SCAN, unlike the bulk in these runs. r²SCAN tends to overestimate a metal's moments, so they may be too large or spurious.", "The methods differ by over half on the largest moment, which is part of their spread.", "Its moments gain only 6 meV, on few k-points, and weren't checked on denser ones, which removed some such gains in other wires.", "In r²SCAN the conductance changes by over half within 0.1 eV of the chemical potential, so a small error in the levels would move it much."]}, "run_times": ["r²SCAN relaxation of a bulk crystal, in VASP, 4 runs (2 to 8 atoms): 14 to 105 s each on 16 vCPUs (AMD EPYC, Intel Xeon).", "r²SCAN bands of a bulk crystal, in VASP (8 atoms): 217 s on 32 vCPUs (Intel Xeon).", "PBEsol relaxation of a bulk crystal, in VASP, 4 runs (2 to 8 atoms): 5 to 57 s each on 16 vCPUs (AMD EPYC, Intel Xeon).", "PBEsol bands of a bulk crystal, in VASP (8 atoms): 180 s on 32 vCPUs (AMD EPYC).", "RPBE relaxation of a bulk crystal, in VASP, 4 runs (2 to 8 atoms): 10 to 67 s each on 16 vCPUs (AMD EPYC, Intel Xeon).", "RPBE bands of a bulk crystal, in VASP (8 atoms): 150 s on 32 vCPUs (AMD EPYC).", "PBEsol bands with spin–orbit coupling of a bulk crystal, in VASP (8 atoms): 660 s on 32 vCPUs (AMD EPYC).", "PBEsol relaxation of a wire, in VASP, 2 runs (15 atoms): 244 to 423 s each on 32 vCPUs (AMD EPYC).", "r²SCAN relaxation of a wire, in VASP, 2 runs (15 atoms): 402 to 890 s each on 32 vCPUs (AMD EPYC).", "r²SCAN single point of a wire, in VASP, 5 runs (15 atoms): 270 to 2,508 s each on 32 vCPUs (AMD EPYC, Intel Xeon).", "r²SCAN bands of a wire, in VASP (15 atoms): 1,345 s on 32 vCPUs (Intel Xeon).", "r²SCAN single point of a bulk crystal, in VASP, 2 runs (2 to 8 atoms): 27 to 414 s each on 16 vCPUs (AMD EPYC).", "PBEsol bands of a wire, in VASP (15 atoms): 718 s on 32 vCPUs (AMD EPYC).", "PBEsol single point of a wire, in VASP (15 atoms): 128 s on 32 vCPUs (AMD EPYC).", "PBEsol single point of a bulk crystal, in VASP, 2 runs (2 to 8 atoms): 9 to 176 s each on 16 vCPUs (AMD EPYC, Intel Xeon).", "RPBE bands of a wire, in VASP (15 atoms): 1,015 s on 32 vCPUs (AMD EPYC).", "RPBE single point of a wire, in VASP (15 atoms): 128 s on 32 vCPUs (AMD EPYC).", "RPBE single point of a bulk crystal, in VASP, 2 runs (2 to 8 atoms): 9 to 201 s each on 16 vCPUs (AMD EPYC).", "PBEsol bands with spin–orbit coupling of a wire, in VASP (15 atoms): 1,180 s on 32 vCPUs (Intel Xeon)."]}